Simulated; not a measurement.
{"formula": "La12Co6Sn", "space_group": "Im-3", "property": "plasma frequency and Fermi velocity", "method": {"name": "r²SCAN", "program": "The DFT code and BoltzTraP2 26.3.1", "known_error": "In our tests on 28 metals, its plasma frequencies missed the measured ones by 13% in the median and were mostly too high, most of all in the magnets Fe and FeSn, at 1.7 and 2.6 times the measured."}, "notes": ["BoltzTraP2 interpolated the bands from 1245 irreducible k-points. The sums over the Fermi surface are at 300 K, without spin–orbit coupling, averaged over magnetic domains. The plasma frequency is Drude's, unscreened. All electrons are taken to have one mean free path λ, which isn't calculated. Correlations that make electrons heavier are left out.", "These are the figures of the magnetic order that is given, and can change much with that order.", "The remaining notes are on the crystal's structure and ground state.", "r²SCAN puts the magnetic metals Cr, Fe and Co too low in energy beside many of their compounds, so one that has been made can seem unstable, most of all where that element is among its competing phases.", "r²SCAN can give a metal moments that are too large, or that the real one lacks, and can choose the wrong order."], "caution": "The crystal's structure or ground state is in some doubt; see the notes after the results.", "structure": {"cell": {"a": 10.196}, "sites": [["La", "24g", 0, 0.1913, 0.3103], ["Co", "12e", 0.1111, 0, 0.5], ["Sn", "2a", 0, 0, 0]], "relaxed_in": "r²SCAN", "starting_structure": "a calculated one from the Alexandria database"}, "values": {"plasma_frequency_eV": 1.73, "rms_fermi_velocity_1e5_m_per_s": 2.21, "resistivity_times_mean_free_path_1e-16_ohm_m2": 41.1, "spin_polarisation_of_current_percent": 11}, "ground_state": {"method": "r²SCAN", "program": "dft", "energy_above_hull_meV_per_atom": 59, "magnetic_order": "ferrimagnetic", "kind_of_order_is_decided_in_this_method": false}, "notes_on_the_results": {"notes": ["The mean plasma frequency is 1.29 eV for the majority spin and 1.15 eV for the minority spin, which add in squares. In these sums the two spins have 0.33 and 0.32 states per eV and atom, with root-mean-square velocities of 2.31 and 2.10 × 10⁵ m/s. With one relaxation time, the current's spin polarisation is 11%, in favour of the majority spin.", "The remaining notes are on the crystal's structure and ground state.", "The magnetic order is undecided, since the lowest states are too close to rank with confidence.", "A non-collinear magnetic order, of which none was calculated, is likely to be lower."]}, "run_times": {"this_property": ["r²SCAN single point with band energies, 13 runs (19 atoms, 6×6×6 k-mesh, spin-polarised): from 80 s (bands at 46 k-points) to 3.4 min (bands at 320 k-points) on 16 vCPUs (AMD EPYC), summing to 32 min.", "BoltzTraP2, band interpolation and Boltzmann transport, 5 runs (19 atoms): from 5 s (24 bands, 46 irreducible k-points) to 14 s (25 bands, 1,245 irreducible k-points) on 4 vCPUs (AMD EPYC), summing to 37 s.", "Together these used 8.5 vCPU-hours."]}}